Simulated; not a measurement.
{"formula": "KNaCu2Se2", "space_group": "P-3m1", "property": "electric field gradients and quadrupole couplings", "method": {"name": "r²SCAN", "program": "dft", "known_error": "In our tests on 74 crystals, 83 quadrupole couplings of various elements lay typically 10% from the measured ones, and within 25% four times in five, though small ones can be far off."}, "notes": ["The gradients are for atoms at rest. Vzz is the tensor's principal value of largest size. A coupling is the size of eQVzz/h, for the isotope's tabulated quadrupole moment Q (Stone, IAEA, INDC(NDS)-0833, 2021).", "The remaining notes are on the crystal's structure and ground state.", "r²SCAN puts Cu's and Ag's filled d levels too high, so such a compound's gap is typically 0.6 to 1.1 eV too narrow, and can close."], "values": {"sites": {"K": {"Vzz_1e21_V_per_m2": -1.62, "asymmetry": 0.0, "isotope": "39K", "quadrupole_coupling_size_MHz": 2.36, "highest_NQR_line_MHz": 1.18}, "Na": {"Vzz_1e21_V_per_m2": -0.147, "asymmetry": 0.0, "isotope": "23Na", "quadrupole_coupling_size_MHz": 0.37, "highest_NQR_line_MHz": 0.185}, "Cu": {"Vzz_1e21_V_per_m2": 10.8, "asymmetry": 0.0, "Vzz_axis": "along c", "isotope": "63Cu", "quadrupole_coupling_size_MHz": 57.6, "highest_NQR_line_MHz": 28.8}, "Se": {"Vzz_1e21_V_per_m2": -8.76, "asymmetry": 0.0}}}, "structure": {"cell": {"a": 4.129, "c": 8.906}, "sites": [["K", "1a", 0, 0, 0], ["Na", "1b", 0, 0, 0.5], ["Cu", "2d", "1/3", "2/3", 0.2759], ["Se", "2d", "1/3", "2/3", 0.7287]], "relaxed_in": "r²SCAN", "starting_structure": "a calculated one from the Alexandria database"}, "ground_state": {"method": "r²SCAN", "program": "dft", "energy_above_hull_meV_per_atom": 31, "magnetic_order": "none"}, "notes_on_the_results": {"notes": ["By Löwdin's projections, Cu's d orbitals hold 9.86 electrons, and dxy + dx²−y² − (dxz + dyz)/2 − dz² is −0.01, with z along the axis of Vzz. These counts move charge from anions to cations, so they compare only between sites with like neighbours, and to about 0.03 electron. A positive imbalance makes Vzz more positive, but uneven p orbitals, which aren't counted, often outweigh it."]}, "run_times": {"this_property": ["r²SCAN single point with electric field gradients (6 atoms, 405 k-points): 15 s on 4 vCPUs (Intel Xeon).", "r²SCAN single point (6 atoms, 405 k-points): 17 s on 4 vCPUs (Intel Xeon).", "Together these used 2.1 vCPU-minutes."]}}